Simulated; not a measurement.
{"material": "F-43m NiMnSb(111) on P4₂/mnm MoO₂(001)", "family": "joints between two conductors", "design": {"substrate": "MoO2 P4_2/mnm", "film": "NiMnSb", "fit": 1}, "method": "Our DFT code. r²SCAN+rVV10 with PAW at 480 eV and a dipole correction, on two stoichiometric slabs that meet at one interface, in vacuum. Each slab is about 12 Å thick. The learned potential PET-MAD, with D3, thins the strained film, relaxes each slab's far face, and searches the placings of a few stored endings. It moves a magnetic metal, and some other magnets, only as a whole, and those thin as a usual metal does. For up to three pairs of endings, DFT then relaxes up to 6 Å on each side of the interface, with the rest of the film rigid, and the same atoms of each slab alone. The values are those of the pair with the highest work of separation less the cost of its two cuts, which is the potential's less what the bare slabs gain in DFT. The crystals were relaxed once beforehand in VASP's r²SCAN+rVV10, and PET-MAD ranked their faces.", "check_against_measurements": {"summary": "The works were compared with published values for 30 pairs. The 6 pairs of solid elements, whose values rest on estimated surface energies, were 0.27 J/m² off (root mean square), but the 24 of a metal on a carbide, nitride or boride, mostly measured as liquid drops and then raised by 28% (the median by which the solid metals' calculated surface energies exceed their liquids' measured surface tensions), were 1.3 J/m² too high on average, and their differences hardly beat predicting none (1.15 against 1.26 J/m²). The work functions of 41 faces, nearly all of elements, were 0.31 eV off, and 0.11 eV too low on average. Works between other compounds, and the distance, are unchecked. About a fifth of the library was added after this comparison: most of its magnets, ordered alloys and semimetals, every crystal of over 24 atoms, and those with Pr, Nd or a noble gas.", "properties": {"work of separation": {"bar": "missed, with an error in a change of 1.18 J/m², against a bar of 0.45 and 1.44 for predicting no change", "least_change_taken_as_resolved": "1.45 J/m²"}, "contact potential": {"bar": "missed, with an error in a change of 0.41 eV, against a bar of 0.30 and 0.82 for predicting no change", "least_change_taken_as_resolved": "0.45 eV"}}}, "no_result": "The electrons did not reach self-consistency.", "run_times": ["structure search with the learned potential PET-MAD and D3 (141 atoms): 302 s on 16 vCPUs (AMD EPYC).", "r²SCAN+rVV10 relaxation of a slab in our DFT code, 4 runs (60 to 141 atoms): 87 to 3,835 s each on 16 vCPUs (AMD EPYC, Intel Xeon).", "a step, with no result: 12,196 s on 60 vCPUs (AMD EPYC).", "r²SCAN+rVV10 single point of a slab in our DFT code, 2 runs (60 to 81 atoms): 72 to 183 s each on 16 vCPUs (Intel Xeon)."]}